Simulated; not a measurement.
{"formula": "SrCl2·6H2O", "space_group": "P321", "property": "band gap under pressure", "method": {"name": "r²SCAN+rVV10, from cells of slightly less and more volume with the shape and atoms relaxed, at 0 K", "program": "dft", "known_error": "In our tests of r²SCAN on nine mostly stiff crystals without moments, the gap's dE/d ln V was on average 1.0 eV from the measured one and its dE/dP 7 meV per GPa, though a soft crystal's error per GPa can be many times that."}, "notes": ["Its molecules, chains or layers are only weakly bound to one another, so the modulus, and any slope per GPa, is rough.", "The remaining notes are on the crystal's structure and ground state.", "The gap in r²SCAN+rVV10 is typically 20 to 30% too narrow, by our tests."], "values": {"gap_slope_with_pressure_meV_per_GPa": 116, "gap_slope_with_log_volume_eV": -2.84, "least_direct_gap_slope_with_log_volume_eV": -2.84, "hydrostatic_bulk_modulus_GPa": 24.6}, "structure": {"cell": {"a": 7.886, "c": 4.013}, "sites": [["Sr", "1a", 0, 0, 0], ["O", "3e", 0.3245, 0, 0], ["O", "3f", 0.7768, 0, 0.5], ["H", "6g", 0.0981, 0.4472, 0.0998], ["H", "6g", 0.1129, 0.7576, 0.5185], ["Cl", "2d", "1/3", "2/3", 0.4273]], "relaxed_in": "r²SCAN+rVV10", "starting_structure": "a measured one from the Crystallography Open Database"}, "ground_state": {"method": "r²SCAN+rVV10", "program": "dft", "energy_above_hull_meV_per_atom": 0, "band_gap_eV": 5.52, "magnetic_order": "none"}, "notes_on_the_results": {"notes": ["With 2% less and more volume (steps of 0.02 in ln V), and the shape and atoms relaxed, the pressure changes by +0.52 and −0.47 GPa, which is a bulk modulus of 24.6 GPa. Each 1% of volume changes a by 0.22% and c by 0.55%.", "The r²SCAN+rVV10 gap changes by +57 meV when squeezed and by −57 meV when stretched, so dE/d ln V is −2.84 eV and dE/dP is 115.8 meV per GPa.", "The gap stays direct, so the least direct gap has nearly the same slope."]}, "run_times": {"this_property": ["r²SCAN+rVV10 relaxation in a fixed cell, 5 runs (21 atoms, 243 k-points): from 9 s (1 step) to 18 s (5 steps) on 16 vCPUs (AMD EPYC), summing to 65 s.", "r²SCAN+rVV10 single point with band energies, 3 runs (21 atoms, 45 k-points): from 6 s to 7 s (both of those: bands at 38 k-points) on 16 vCPUs (AMD EPYC), summing to 20 s.", "Together these used 23 vCPU-minutes."]}}